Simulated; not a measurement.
{"formula": "Ag2B2SeS3", "space_group": "C2", "property": "point defect", "of": {"defect": "N on Se's site"}, "method": {"name": "r²SCAN supercell at one k-point, searched from several starting structures in PBEsol, corrected for its size, and set against HSE06's band edges", "program": "VASP 6.6.1, with our DFT code for the band edges and the permittivity, and pydefect 0.10.1 for the correction", "known_error": "Twenty-four acceptors' levels were 0.26 eV from measured ones on average, and mostly too deep; formation energies were 0.5 eV off for Schottky and Frenkel pairs, nearly all in halides, and a like calculation of neutral oxygen vacancies was 0.8 eV off."}, "notes": ["Charges from +1 to −1 were calculated, in a supercell of 48 atoms whose images lie 9.8 Å apart. There, at one mean-value k-point, away from Γ, VASP relaxed eight defect structures with PBEsol, and then, with r²SCAN, the best at each charge that the defect held. A relaxation stops, often at its first step in the second functional, once it is predicted to gain under 4 meV more in the first or 8 meV in the second, and that gain is counted. One that runs out of steps may have up to 50 meV left. The size correction (after Kumagai and Oba) uses a static permittivity of 9.3 to 10.5 by axis.", "The remaining notes are on the crystal's structure and ground state.", "r²SCAN puts Cu's and Ag's filled d levels too high, so such a compound's gap is typically 0.6 to 1.1 eV too narrow, and can close."], "caution": "Some of these results are doubtful; see the notes after them.", "values": {"host_band_gap_eV": 2.75, "stable_charges": [0, -1], "transition_levels": [{"charges": "0/-1", "above_valence_band_eV": 0.18, "below_conduction_band_eV": 2.56, "kind": "shallow acceptor"}], "formation_energy_with_fermi_level_at_valence_band_top_eV": {"0": 3.23, "-1": 3.41}, "formation_energy_with_fermi_level_in_mid_gap_eV": 2.04, "growth_for_these_energies": {"favours_the_defect": "most", "chemical_potentials_from_elements_at_0_K_eV": {"N": -1.89, "Se": -0.17}, "in_equilibrium_with": ["the phases into which the crystal would decompose, in its place", "solid Ag₂Se from the Materials Project", "solid B₂S₃ from our own calculations", "solid BN from the Materials Project", "solid BS₂", "solid AgBS₂ (structure by analogy)"]}}, "structure": {"cell": {"a": 10.075, "b": 5.472, "c": 5.699, "beta": 121.21}, "sites": [["Ag", "4c", 0.1391, 0, 0.8991], ["B", "4c", 0.1289, 0.463, 0.3893], ["Se", "2a", 0, 0.6348, 0], ["S", "2b", 0, 0.296, 0.5], ["S", "4c", 0.2593, 0.2235, 0.3529]], "relaxed_in": "r²SCAN", "starting_structure": "a guess, made by putting other elements into a known structure and scaling its cell"}, "ground_state": {"method": "r²SCAN", "program": "our DFT code", "energy_above_hull_meV_per_atom": 83, "magnetic_order": "none"}, "notes_on_the_results": {"notes": ["Aligned by the mean electrostatic potential, HSE06's valence-band top lies 0.46 eV below r²SCAN's, and its conduction-band bottom 0.12 eV above r²SCAN's, whose gap is 2.17 eV with the supercell's settings. Unless it is said below, a deep level stays put while those edges move, so its depth changes by that edge's shift.", "The level (0/−1) is shallow: no deeper state of its hole was found by a search that began in PBEsol, and a hydrogen-like model with a calculated band mass of 1.3 free-electron masses binds it by roughly 0.18 eV.", "At a charge of −1, it has 2 B at 1.44 Å and 2 Ag at 2.49 Å, where Se had 2 B at 2.12 Å and 2 Ag at 2.67 Å, and lies 0.4 Å off the site.", "These energies put the crystal 83 meV per atom above its competing phases of other formulas, so it is taken as level with them, which narrows the chemical potentials' range or fixes them.", "N₂ is taken as no richer than at 1000 K and 1 bar, and all else is at 0 K. No growth is in equilibrium with so unstable a crystal. Its own atoms' chemical potentials are on average 0.08 eV higher than those that are used, and one element's may be many times that, which would shift the formation energies, but not the levels.", "Only the nearest neighbours are listed, so longer bonds may be left out. HSE06 often makes so wide a gap too narrow, by a few tenths of an eV or, in the widest, by over 2 eV, so levels may lie further from one edge or both than is given, and one just inside the true gap may be missed. The edges' error also passes into the formation energies of charged states, and of those with a shallow or localised carrier."]}, "run_times": {"this_property": ["Our DFT code, r²SCAN single point (8 atoms, 72 k-points): 8 s on 4 vCPUs (Intel Xeon).", "Our DFT code, HSE06 single point with band energies (8 atoms, 75 k-points, bands at 6 k-points): 50 s on 16 vCPUs (Intel Xeon).", "Our DFT code, r²SCAN single point with band energies (8 atoms, 135 k-points, bands at 4 k-points): 12 s on 4 vCPUs (Intel Xeon).", "Our DFT code, r²SCAN DFPT Γ-point phonons, permittivity and Born charges with their ground state (8 atoms, 120 k-points, further k-points of its own for the field's response): 37 s on 16 vCPUs (AMD EPYC).", "pydefect, finite-size charge corrections, 7 runs: 2 s each on 4 vCPUs (Intel Xeon), summing to 14 s.", "Its runs, timed or not, include those on the perfect crystal, and any on an element, but not those behind its hull of competing phases."]}}